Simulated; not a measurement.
{"property": "migration barrier of a dopant or an impurity", "host": "SiGe", "host_structure": "ordered zinc-blende", "guest": "Ar", "defect": "interstitial Ar", "charge": 0, "unpaired_electrons": 0, "choice_of_charge": "Only this charge was tried. It needn't be the stable one at a given Fermi level.", "definition": "The highest point of the lowest path that was found on which the guest can travel without end in at least one direction, counted from the defect's lowest form (a form is a relaxed local minimum), at a fixed charge and spin. As for diffusion in equilibrium, the path needn't pass through that form, though a guest that starts there has to get out of it first. The guest may take a host atom's site while that atom stays beside it (within 3.3 Å for the lowest form, unless the path has a lower one, and about 4.7 Å on the way, or 0.3 Å more in the larger cell). It leaves out the energy to form the defect, and any trapping at others.", "method": "Plane-wave PAW DFT in our DFT code, on the host's r²SCAN lattice, with the supercell fixed and all atoms free. Forms were relaxed from many starts and joined by climbing-image elastic bands, in r²SCAN at 420 eV, in 64 sites with 2×2×2 k-points. The search then went on from its low forms and hops in 216 sites with one mean-value k-point. In all it took 85 relaxations and 64 bands in r²SCAN. r²SCAN's barrier is from single points on the deciding structures, at 520 eV with 2×2×2 k-points. HSE06's adds to each of those the change from r²SCAN to HSE06 in the 64-site cell, where both relaxed the forms and the bands. HSE06 had no search of its own. The barrier has no spin polarisation. Single points at 420 eV, with the searches' k-points, then tested the lowest form and the highest saddle against r²SCAN's triplet and, if that lay under 2.5 eV above, against a start with opposite spins. Warnings about magnetism can come from those. There is no zero-point, thermal, spin–orbit or added dispersion term.", "known_errors": "Against measured barriers of interstitials, r²SCAN missed 13 in covalent semiconductors, mostly silicon, by 0.11 eV on average (at worst 0.75 too low); 5 of H, Li and He in TiO₂, SnO₂ and In₂O₃ by 0.42 eV on average (at worst 1.15 too low); and 10 loosely measured ones, most in nitrides, by 0.43 eV on average (at worst 1.15 too low). HSE06 did about as well. None was of a halogen or in HfO₂, ZrO₂ or Al₂O₃, and a measured barrier can include trapping or be along a harder direction. The search can miss a lower form or path. A second one, with other random starts and twice the effort, moved 3 of 97 barriers by over 0.1 eV. VASP, on the same structures, came within 0.02 eV of 18 r²SCAN barriers of closed-shell defects in hosts with a gap, on average, and 0.11 at worst.", "migration_barrier_eV": {"r2SCAN": 1.36, "HSE06": 1.44}, "r2SCAN_barrier_is_for_travel": "in all three dimensions", "directions": {"about": "These are r²SCAN's as relaxed, and those by extent count from form A. Directions and planes are in the conventional cell, and stand for their equivalents, which together may span more dimensions than one path does. All but the lowest had a lighter search, and so are upper bounds.", "r2SCAN_barriers_by_extent_of_travel_eV": {"in all three dimensions": 1.37}}, "path": {"about": "Structures and energies here are r²SCAN's as relaxed, before the final single points, and energies count from form A. A letter stands for all of a form's copies by symmetry, and a hop may be taken either way. Up to five of the lowest forms are listed, with those on the path. Other atoms than those named may lie well off their sites.", "forms": {"A": {"r2SCAN_energy_eV": 0.0, "is": "Ar between the sites. Nearest to the guest are 4 Si at 2.58 Å and 6 Ge at 2.88 Å."}, "B": {"r2SCAN_energy_eV": 0.22, "is": "Ar between the sites. Nearest to the guest are 4 Ge at 2.61 Å and 6 Si at 2.86 to 2.87 Å."}, "C": {"r2SCAN_energy_eV": 0.57, "is": "Ar between the sites, with a displaced Si atom 2.8 Å from it. Nearest to the guest are 1 Ge at 2.42 Å, 1 Si at 2.75 Å, 1 Ge at 3.00 Å and 1 Si at 3.02 Å."}, "D": {"r2SCAN_energy_eV": 0.58, "is": "Ar between the sites, with a displaced Si atom 2.7 Å from it. Nearest to the guest are 1 Ge at 2.45 Å, 1 Si at 2.73 Å and 1 Ge at 2.88 Å."}, "E": {"r2SCAN_energy_eV": 1.0, "is": "Ar between the sites. Nearest to the guest are 4 Si at 2.67 to 2.88 Å, 3 Ge at 2.75 to 2.85 Å and 3 Ge at 3.15 to 3.34 Å."}}, "hops": [{"hop": 1, "between": ["B", "A"], "largest_moves": "Ar by 2.4 Å", "r2SCAN_energies_along_it_eV": [0.22, 0.59, 1.37, 0.85, 0.18, 0.0], "is_the_highest": true}], "a_sequence_of_hops_that_repeats": [1, 1], "at_the_highest_saddle": "Nearest to the guest are 3 Si at 2.55 to 2.56 Å and 3 Ge at 2.59 Å."}, "r2SCAN_as_relaxed_by_sites_in_the_supercell_eV": {"64": 1.44, "216": 1.37, "64, for the larger cell's form and saddle": 1.44}, "structures": {"about": "The cells are the host's r²SCAN ones. The atoms are those within 4.5 Å of the guest, in Å from it, as r²SCAN relaxed them. The saddle needn't lie beside the lowest form.", "space_group": "F-43m (216)", "conventional_cell_ang": [[5.545, 0.0, 0.0], [0.0, 5.545, 0.0], [0.0, 0.0, 5.545]], "supercell_ang": [[0.0, 0.0, 16.635], [16.635, 0.0, 0.0], [0.0, 16.635, 0.0]], "lowest_form": ["Ar 0.00 0.00 0.00", "Si -1.49 -1.49 1.49", "Si 1.49 1.49 1.49", "Si -1.49 1.49 -1.49", "Si 1.49 -1.49 -1.49", "Ge -2.88 0.00 0.00", "Ge 0.00 -2.88 0.00", "Ge 0.00 0.00 -2.88", "Ge 0.00 0.00 2.88", "Ge 0.00 2.88 0.00", "Ge 2.88 0.00 0.00"], "highest_saddle": ["Ar 0.00 0.00 0.00", "Si -0.78 -0.78 2.30", "Si -0.78 2.30 -0.79", "Si 2.30 -0.78 -0.79", "Ge 0.87 0.87 -2.28", "Ge 0.87 -2.28 0.88", "Ge -2.28 0.87 0.88", "Ge -1.98 -1.98 -1.98", "Si -0.61 -3.45 -0.61", "Si -3.45 -0.61 -0.61", "Si -0.61 -0.61 -3.45", "Si 2.06 2.06 2.06", "Ge 0.69 3.51 0.69", "Ge 3.51 0.69 0.69", "Ge 0.69 0.69 3.51"]}, "warnings_in_any_run_including_those_set_aside": {"cutoff_below_recommended": "The cutoff of 420 eV is below the recommended 510 eV.", "neb_end_point": "The last end point has a residual force of 0.0827 eV/Å, so the barrier from this end point is underestimated.", "barrier_in_doubt": "The path is highest at an end point, so it has no barrier, to the accuracy of force_tolerance.", "lost_moment": "An atom or the cell lost its initial magnetic moment."}, "run_times": ["a first look at one charge, with several r²SCAN relaxations side by side, in our DFT code (65 atoms): 416 s on 16 vCPUs (AMD EPYC).", "a stretch of the search, which is many r²SCAN relaxations and elastic bands, in our DFT code, 4 runs (65 to 217 atoms): 2,912 to 6,465 s each on 16 vCPUs (AMD EPYC).", "r²SCAN single point, in our DFT code, 2 runs (65 atoms): 44 to 80 s each on 16 vCPUs (AMD EPYC).", "r²SCAN single point, at the higher cutoff and on the finer mesh, in our DFT code, 3 runs (217 atoms): 341 to 396 s each on 16 vCPUs (AMD EPYC).", "relaxations in r²SCAN and then in HSE06, in our DFT code (65 atoms): 240 s on 16 vCPUs (AMD EPYC).", "elastic bands in r²SCAN and then in HSE06, with their ends' relaxations, in our DFT code, 2 runs (65 atoms): 850 to 1,399 s each on 16 vCPUs (AMD EPYC).", "HSE06 single point, in our DFT code (65 atoms): 236 s on 16 vCPUs (AMD EPYC).", "r²SCAN single points that test a closed shell against spin-polarised states, in our DFT code (217 atoms): 665 s on 16 vCPUs (AMD EPYC).", "r²SCAN and HSE06 single points that test a closed shell against spin-polarised states, in our DFT code, 2 runs (65 atoms): 1,290 to 1,390 s each on 16 vCPUs (AMD EPYC)."]}